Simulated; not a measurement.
{"formula": "Mg6ZnVO8", "space_group": "P4/mmm", "property": "dielectric response", "method": {"name": "r²SCAN+U (U = 1 eV on V) finite displacements for the vibrations and the Born charges, by forces and Berry phases, and HSE06 perturbation theory for the electronic permittivity, at 0 K, in its magnetic order", "program": "dft", "known_error": "In our tests of this method on magnetic insulators in which HSE06 gave a value, most of them with a U, the electronic permittivity was typically 5% from the measured one (12 crystals, whose mean errors reached 10%), and the static one typically 7% (15, many measured at room temperature, whose mean errors reached 21%)."}, "notes": ["Perturbation theory here doesn't take r²SCAN with spin, so the electronic permittivity is HSE06's, on the same structure.", "The indices and the reflectance, at normal incidence, hold well below the gap and above the vibrations, and the polarisability is by Clausius and Mossotti's relation. A single permittivity is a mean over directions, and the single index and the reflectance follow from the mean electronic permittivity. The principal indices are listed lowest first, and the birefringence is their spread.", "Tensors have x along a and y in the plane of a and b, and a Born tensor is that of the atom at its site's listed position, with a row for each direction of the field. An element's sites are numbered in the structure's order.", "The listed frequencies are harmonic, at Γ and transverse, with each degenerate set given once. Stability away from Γ wasn't calculated.", "The remaining notes are on the crystal's structure and ground state.", "In our tests on oxides, the gap in r²SCAN with a U missed measured ones by 0.5 eV on average, and was about as often too wide as too narrow.", "r²SCAN+U can choose the wrong magnetic order, or give one to a crystal that really has none."], "caution": "Some of these results are doubtful; see the notes after them.", "structure": {"cell": {"a": 4.236, "c": 8.457}, "sites": [["Mg", "1a", 0, 0, 0], ["Mg", "1c", 0.5, 0.5, 0], ["Mg", "4i", 0, 0.5, 0.2493], ["Zn", "1b", 0, 0, 0.5], ["V", "1d", 0.5, 0.5, 0.5], ["O", "2e", 0, 0.5, 0.5], ["O", "2f", 0, 0.5, 0], ["O", "2g", 0, 0, 0.2476], ["O", "2h", 0.5, 0.5, 0.2452]], "relaxed_in": "r²SCAN+U (U = 1 eV on V)", "starting_structure": "a calculated one from the Materials Project"}, "values": {"static_permittivity": 10.9, "electronic_permittivity": 3.38, "ionic_permittivity": 7.52, "refractive_index": 1.84, "principal_refractive_indices": [1.822, 1.848, 1.848], "birefringence": 0.026, "reflectance_below_the_gap": 0.087, "electronic_polarisability_Å3_per_formula_unit": 16.0, "static_permittivity_tensor": [[11.0, 0, 0], [0, 11.0, 0], [0, 0, 10.6]], "electronic_permittivity_tensor": [[3.42, 0, 0], [0, 3.42, 0], [0, 0, 3.32]], "born_charges_e": [{"site": "Mg1", "mean": 2.06, "tensor": [[1.98, 0, 0], [0, 1.98, 0], [0, 0, 2.23]]}, {"site": "Mg2", "mean": 2.07, "tensor": [[1.99, 0, 0], [0, 1.99, 0], [0, 0, 2.24]]}, {"site": "Mg3", "mean": 2.02, "tensor": [[2.04, 0, 0], [0, 1.98, 0], [0, 0, 2.05]]}, {"site": "Zn", "mean": 2.31, "tensor": [[2.43, 0, 0], [0, 2.43, 0], [0, 0, 2.06]]}, {"site": "V", "mean": 1.77, "tensor": [[1.87, 0, 0], [0, 1.87, 0], [0, 0, 1.56]]}, {"site": "O1", "mean": -2.07, "tensor": [[-2.58, 0, 0], [0, -2.21, 0], [0, 0, -1.44]]}, {"site": "O2", "mean": -2.06, "tensor": [[-1.97, 0, 0], [0, -2.0, 0], [0, 0, -2.21]]}, {"site": "O3", "mean": -2.05, "tensor": [[-1.97, 0, 0], [0, -1.97, 0], [0, 0, -2.21]]}, {"site": "O4", "mean": -1.97, "tensor": [[-1.81, 0, 0], [0, -1.81, 0], [0, 0, -2.27]]}], "infrared_active_frequencies_cm-1": [159, 184, 207, 272, 280, 318, 337, 374, 378, 395, 397, 403, 425, 452, 472, 506, 519, 531, 589], "permittivity_that_each_adds": [0.11, 0.3, 0.37, 0.0, 0.02, 0.16, 0.06, 4.0, 0.49, 1.24, 0.08, 0.01, 0.01, 0.03, 0.15, 0.17, 0.27, 0.05, 0.01], "other_optical_frequencies_cm-1": [206, 278, 324, 334, 365, 395, 415, 443, 470, 476, 634], "highest_polar_longitudinal_frequency_cm-1": 708}, "ground_state": {"method": "r²SCAN+U", "program": "dft", "energy_above_hull_meV_per_atom": 54, "magnetic_order": "antiferromagnetic"}, "notes_on_the_results": {"notes": ["Of the 7.52 that the ions add to the mean permittivity, 4.00 comes from the vibration at 374 cm⁻¹ (kinetic energy 63% O and 35% Mg) and 1.24 from that at 395 cm⁻¹ (67% Mg and 33% O). The lowest vibration that adds 0.1 or more is at 159 cm⁻¹ (63% Zn, 21% Mg and 13% O), and adds 0.11. The polar vibrations' mean frequency, weighted by what each adds and taken over inverse squares, is 334 cm⁻¹.", "The lowest optical vibration's kinetic energy is 63% Zn, 21% Mg and 13% O, and the highest one's 76% O and 24% Mg.", "Where the gap without exact exchange is narrow or closed, as it is here, HSE06's electronic permittivity can be far off.", "The structure's symmetry forbids piezoelectricity.", "For comparison, the crystal was relaxed again and calculated wholly in PBEsol, with a U of 2.4 eV on V. Its volume there is 0.3% larger. Its gap on the k-mesh is then 1.09 eV. That gives a mean electronic permittivity of 3.81 and a static one of 11.7, with the lowest vibration at 152 cm⁻¹. That relaxation, and any run in PBEsol with phonons or Berry phases, count in this record's times, but not in its values."]}, "run_times": {"this_property": ["r²SCAN+U finite-difference Γ-point phonons with their ground state (32 atoms, 64 k-points, spin-polarised): 14 min on 16 vCPUs (Intel Xeon).", "r²SCAN+U single point with Berry-phase polarisation, 22 runs (32 atoms, 100 k-points, spin-polarised): 19 s to 1.7 min each on 16 vCPUs (Intel Xeon), summing to 16 min.", "HSE06 single point (32 atoms, 3×3×3 k-mesh, spin-polarised): 59 s on 16 vCPUs (Intel Xeon).", "HSE06 DFPT permittivity and Born charges with their ground state (32 atoms, 3×3×3 k-mesh, further k-points of its own for the field's response, spin-polarised): 5.7 min on 32 vCPUs (Intel Xeon).", "PBEsol+U single point (32 atoms, 36 k-points, spin-polarised): 15 s on 4 vCPUs (AMD EPYC).", "PBEsol+U single point (32 atoms, 150 k-points, spin-polarised): 13 s on 16 vCPUs (AMD EPYC).", "PBEsol+U relaxation (32 atoms, 36 k-points, spin-polarised, 5 steps): 16 s on 16 vCPUs (AMD EPYC).", "PBEsol+U single point with band energies, 3 runs (32 atoms, 150 k-points, spin-polarised): from 15 s (bands at 33 k-points) to 21 s (bands at 64 k-points) on 16 vCPUs (AMD EPYC), summing to 53 s.", "PBEsol+U DFPT Γ-point phonons, permittivity and Born charges with their ground state (32 atoms, 72 k-points, further k-points of its own for the field's response, spin-polarised): 5.6 min on 16 vCPUs (Intel Xeon).", "Together these used 13 vCPU-hours."]}}